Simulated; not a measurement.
{"formula": "TlCr2Br6", "space_group": "P-31m", "property": "electric field gradients and quadrupole couplings", "method": {"name": "r²SCAN+U+rVV10 (U = 1 eV on Cr)", "program": "dft", "known_error": "In our tests on 74 crystals, none a known magnet or with a U, 83 quadrupole couplings lay typically 10% from the measured ones, but small ones can be far off, and in four salts with nearly degenerate d orbitals Fe's Mössbauer splittings were mostly 1.6 to 3 times too large."}, "notes": ["The gradients are for atoms at rest. Vzz is the tensor's principal value of largest size. A coupling is the size of eQVzz/h, for the isotope's tabulated quadrupole moment Q (Stone, IAEA, INDC(NDS)-0833, 2021).", "Spin–orbit coupling is left out, which can move the gradients at and beside Tl. In our tests it moved some heavy elements' by next to nothing, and Bi's in Bi₂Se₃ by over half.", "We haven't compared a gradient at Tl with measurement, so the known error doesn't cover it.", "The gradients are those of the magnetic state, whose order, uneven filling of the orbitals or slight distortion can give a site a gradient or an asymmetry that the structure's symmetry forbids. Where it makes a site's atoms differ, the largest is given. An NQR line leaves out the hyperfine field of that order, which would split it.", "The remaining notes are on the crystal's structure and ground state.", "r²SCAN+U+rVV10 can choose the wrong magnetic order, or give one to a crystal that really has none."], "caution": "Some of these results are doubtful; see the notes after them.", "structure": {"cell": {"a": 6.692, "c": 7.103}, "sites": [["Tl", "1a", 0, 0, 0], ["Cr", "2d", "1/3", "2/3", 0.5], ["Br", "6k", 0.3701, 0, 0.2926]], "relaxed_in": "r²SCAN+U+rVV10 (U = 1 eV on Cr)", "starting_structure": "a calculated one from the Alexandria database"}, "values": {"sites": {"Tl": {"Vzz_1e21_V_per_m2": -7.01, "asymmetry": 0.54}, "Cr": {"Vzz_1e21_V_per_m2": 5.0, "asymmetry": 0.04, "isotope": "53Cr", "quadrupole_coupling_size_MHz": 18.1, "highest_NQR_line_MHz": 9.08}, "Br": {"Vzz_1e21_V_per_m2": -22.8, "asymmetry": 0.22, "isotope": "79Br", "quadrupole_coupling_size_MHz": 170, "highest_NQR_line_MHz": 85.8}}}, "ground_state": {"method": "r²SCAN+U+rVV10", "program": "dft", "energy_above_hull_meV_per_atom": 57, "magnetic_order": "ferromagnetic", "kind_of_order_is_decided_in_this_method": false}, "notes_on_the_results": {"notes": ["By Löwdin's projections, Br's p orbital along the axis of Vzz holds 1.93 electrons, and the two across it 1.73 each on average. These counts move charge from anions to cations, so they compare only between sites with like neighbours, and to about 0.03 electron. In our tests such counts followed large changes of a gradient, but not always those of about 10%.", "At Tl and Cr, a coarser mesh of k-points may change the gradient by up to a quarter, or by 0.04 × 10²¹ V/m² where it is small.", "The remaining notes are on the crystal's structure and ground state.", "The magnetic order is undecided, since the lowest states are too close to rank with confidence.", "In its magnetic order, a distortion strains the crystal by up to 1.6% and shifts atoms by up to 0.07 Å, which is averaged out in the structure that is given.", "The electrons with a U may settle in several states, and this is the lowest that a search found in this cell.", "The crystal comes out as a metal with its U, which suits insulators: a U favours moments, and an order of charges or orbitals that would open a gap can be missed."]}, "run_times": {"this_property": ["r²SCAN+U+rVV10 single point with electric field gradients, 2 runs (9 atoms, spin-polarised): 91 s (720 k-points) and 1.9 min (1,470 k-points) on 16 vCPUs (Intel Xeon).", "r²SCAN+U+rVV10 single point (9 atoms, 360 k-points, spin-polarised): 50 s on 16 vCPUs (Intel Xeon).", "Together these used 67 vCPU-minutes."]}}